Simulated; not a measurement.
{"formula": "Ta2MoRh", "space_group": "Fm-3m", "property": "plasma frequency and Fermi velocity", "method": {"name": "r²SCAN", "program": "The DFT code and BoltzTraP2 26.3.1", "known_error": "In our tests on 28 metals, its plasma frequencies missed the measured ones by 13% in the median and were mostly too high, most of all in the magnets Fe and FeSn, at 1.7 and 2.6 times the measured."}, "notes": ["BoltzTraP2 interpolated the bands from 680 irreducible k-points. The sums over the Fermi surface are at 300 K, without spin–orbit coupling. The plasma frequency is Drude's, unscreened. All electrons are taken to have one mean free path λ, which isn't calculated. Correlations that make electrons heavier are left out."], "structure": {"cell": {"a": 6.376}, "sites": [["Ta", "8c", 0.25, 0.25, 0.25], ["Mo", "4a", 0, 0, 0], ["Rh", "4b", 0.5, 0.5, 0.5]], "relaxed_in": "r²SCAN", "starting_structure": "a calculated one from the Alexandria database"}, "values": {"plasma_frequency_eV": 5.28, "rms_fermi_velocity_1e5_m_per_s": 4.59, "resistivity_times_mean_free_path_1e-16_ohm_m2": 8.53}, "ground_state": {"method": "r²SCAN", "program": "dft", "energy_above_hull_meV_per_atom": 57, "magnetic_order": "none"}, "notes_on_the_results": {"notes": ["On their own k-mesh, these sums have 0.82 states per eV and atom at the Fermi level."]}, "run_times": {"this_property": ["r²SCAN single point with band energies, 7 runs (4 atoms, 9×9×9 k-mesh): from 8 s (bands at 47 k-points) to 12 s (bands at 680 k-points) on 4 vCPUs (AMD EPYC), summing to 69 s.", "BoltzTraP2, band interpolation and Boltzmann transport, 4 runs (4 atoms, 3 bands): from 5 s (47 irreducible k-points) to 14 s (680 irreducible k-points) on 4 vCPUs (AMD EPYC), summing to 33 s.", "Together these used 6.8 vCPU-minutes."]}}